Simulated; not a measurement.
{"formula": "Hf4CoRu3", "space_group": "Pmmm", "property": "magnetocrystalline anisotropy and orbital moments", "method": {"name": "r²SCAN with spin–orbit coupling, in the projected form, by second variation, summed by tetrahedra", "program": "dft", "known_error": "On 20 ferromagnetic metals in our tests, given their measured structures and orders, it had the measured easy direction for 16 and the anisotropy constant within a factor of two for 10, but another order can reverse its sign. r²SCAN has no unique form for spins that can tilt. On 60 random magnets with small cells, in the DFT code but with smearing, older PAW data and coarser k-meshes, the spin–orbit part in its multicollinear form, which we trust less, differed from the projected form's by a median of 21%, and had the other sign for 6. In the projected form, second variation came within 10% of self-consistent runs for 56 of the 58 of those that had both."}, "notes": ["With so heavy an element, second variation can be a third off a self-consistent result.", "The anisotropy is for 0 K, and includes the dipolar energy. We haven't tested the orbital moments against measurements.", "An element's sites are numbered as they come in the structure.", "The remaining notes are on the crystal's structure and ground state.", "r²SCAN puts the magnetic metals Cr, Fe and Co too low in energy beside many of their compounds, so one that has been made can seem unstable, most of all where that element is among its competing phases.", "r²SCAN can give a metal moments that are too large, or that the real one lacks, and can choose the wrong order."], "caution": "Some of these results are doubtful; see the notes after them.", "structure": {"cell": {"a": 3.208, "b": 4.553, "c": 9.118}, "sites": [["Hf", "1a", 0, 0, 0], ["Hf", "1c", 0, 0, 0.5], ["Hf", "2r", 0, 0.5, 0.247], ["Co", "1f", 0.5, 0.5, 0], ["Ru", "1h", 0.5, 0.5, 0.5], ["Ru", "2s", 0.5, 0, 0.2494]], "relaxed_in": "r²SCAN", "starting_structure": "a calculated one from the Alexandria database"}, "values": {"anisotropy_constant_MJ_per_m3": 0.081, "anisotropy_energy_meV_per_magnetic_atom": 0.067, "easy_axis": "b", "hard_axis": "a", "direction_is_clear_of_the_k_point_error": false, "spin_magnetisation_T": 0.11, "orbital_moments_μB": {"spins along b": {"Hf1": 0.0, "Hf2": -0.006, "Hf3": -0.005, "Co": 0.067, "Ru1": 0.002}, "spins along c": {"Hf1": -0.009, "Hf2": -0.004, "Hf3": -0.003, "Co": 0.066, "Ru1": 0.004}}}, "ground_state": {"method": "r²SCAN", "program": "dft", "energy_above_hull_meV_per_atom": 22, "magnetic_order": "ferromagnetic"}, "notes_on_the_results": {"notes": ["Spin–orbit coupling is added to the collinear state by second variation. In r²SCAN the spin moments within atomic spheres are Hf1 −0.06, Hf2 −0.03, Hf3 −0.05, Co 1.50, Ru1 0.07, Ru2 0.09 μB.", "The easiest direction comes out as b. Spins along c cost 0.067 meV per magnetic atom more, and along a, the hardest, 0.448. The barrier between the first two is K = 0.081 MJ/m³, to within about 0.056 from the k-points and how they are summed. K is too near its error, so which direction is easier isn't settled.", "In meV per magnetic atom, the energy along c less that along b is made of +0.047 from spin–orbit coupling in second variation with smearing, +0.016 from removing the smearing and +0.005 from the dipolar fields between the atoms (without a sample's shape). Half the change in each element's spin–orbit energy is Hf +0.027, Co +0.008, Ru +0.002. That splits what two elements cause together equally between them, and would add up to the first part if second order were exact.", "Orbital moments are means over a site's atoms, projected on orthogonalised (Löwdin) atomic orbitals, in second variation, and positive where parallel to the atom's spin.", "The anisotropy field 2|K|/M would be 1.91 T and the hardness 2.99, but no field, magnetic hardness or energy product is given as a value, since K's sign isn't settled.", "The dipolar part is summed over the spin density of the run without spin–orbit coupling. It leaves out each atom's field on itself, taking an atom to be all the points that lie nearest to it.", "In its projected form, r²SCAN sees the spin density only along the direction that is being tested, so a tilt of the spins away from that direction has no exchange field.", "The finest k-mesh has 2,048 points. The directions' energies are summed on it by tetrahedra, which have no smearing but converge more slowly with the k-mesh. The density, the spin and orbital moments and the elements' shares have a Gaussian smearing of 0.1 eV. The PAW data and the cutoff, of 561 eV, are the defaults of the DFT code."]}, "run_times": {"this_property": ["r²SCAN single point (8 atoms, 256 k-points, spin-polarised): 23 s on 4 vCPUs (Intel Xeon).", "NumPy and SciPy, dipolar sum over the spin density: 3 s on 4 vCPUs (Intel Xeon).", "r²SCAN single point with force-theorem magnetic anisotropy, continued from the converged state, 2 runs (8 atoms, 256 k-points, spin-polarised): 1.9 min and 4.5 min (2,048-point k-mesh for the non-self-consistent bands) on 4 vCPUs (Intel Xeon).", "Together these used 28 vCPU-minutes."]}}